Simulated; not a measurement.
{"formula": "LiSbS2", "space_group": "C2/c", "property": "Seebeck coefficient against doping and temperature", "of": {"carriers": "electrons"}, "method": {"name": "Boltzmann equation at a constant relaxation time, on r²SCAN's bands with spin–orbit coupling", "program": "The DFT code and BoltzTraP2 26.3.1", "known_error": "In our tests on 18 doped crystals with gaps under 1 eV in r²SCAN, it missed 76 measured coefficients by 24 μV/K in the median, and nine in ten by under 100."}, "notes": ["Each mass is that of one parabolic band with as many electrons and the same conductivity or Seebeck coefficient. Those are of the electrons alone, and count the undoped crystal's own among them.", "While one sign of carrier conducts, the coefficient depends on how the relaxation time changes with energy, and not on its length. The second set of values has scattering in proportion to the density of states, which in doped crystals missed measurements by more, nearly always falling short, and sometimes had the wrong sign.", "The highest power factor is sought among the dopings of 10¹⁷ to 10²¹ per cm³ that give the coefficient the carriers' own sign, and leave the Fermi level within 0.5 eV of the gap.", "Doping only moves the Fermi level in the static crystal's bands, which is crude at 10²¹ per cm³. Phonon drag and polarons are left out, and whether the crystal can be so doped or so heated isn't calculated.", "The remaining notes are on the crystal's structure and ground state.", "A real form can lie above another if it is made at high pressure or temperature. DFT can also misrank two forms, as r²SCAN puts rutile above anatase, and hcp Co above bcc."], "caution": "Some of these results are doubtful; see the notes after them.", "values": {"net_doping_per_cm3": [1e+18, 1e+19, 1e+20, 1e+21], "seebeck_coefficient_microvolt_per_K": {"300 K": [-530, -334, -156, -40], "600 K": [-595, -425, -234, -79], "900 K": [-209, -444, -281, -109]}, "seebeck_coefficient_with_scattering_by_density_of_states_microvolt_per_K": {"300 K": [-473, -280, -118, -20], "600 K": [-389, -377, -193, -49], "900 K": [231, -251, -238, -79]}, "seebeck_coefficient_by_axis_microvolt_per_K": {"best conducting": {"300 K": [-518, -322, -150, -39], "600 K": [-592, -419, -229, -76], "900 K": [-229, -442, -277, -105]}, "second": {"300 K": [-552, -354, -166, -41], "600 K": [-608, -435, -240, -81], "900 K": [-259, -456, -287, -112]}, "third": {"300 K": [-502, -306, -126, -44], "600 K": [-404, -398, -213, -88], "900 K": [301, -242, -271, -120]}}, "conductivity_over_relaxation_time_1e18_per_ohm_m_s": {"300 K": [0.087, 0.86, 8.3, 78], "600 K": [0.085, 0.82, 8.1, 77], "900 K": [0.29, 0.85, 8.0, 76]}, "conductivity_over_relaxation_time_by_axis_1e18_per_ohm_m_s": {"best conducting": {"300 K": [0.16, 1.6, 14, 130], "600 K": [0.15, 1.4, 14, 130], "900 K": [0.47, 1.4, 13, 120]}, "second": {"300 K": [0.095, 0.96, 10, 100], "600 K": [0.11, 1.0, 10, 100], "900 K": [0.35, 1.1, 10, 100]}, "third": {"300 K": [0.0056, 0.055, 0.45, 3.2], "600 K": [0.005, 0.042, 0.38, 3.3], "900 K": [0.053, 0.048, 0.36, 3.4]}}, "undoped_seebeck_coefficient_microvolt_per_K": {"300 K": -16, "600 K": -61, "900 K": -83}, "undoped_seebeck_coefficient_with_scattering_by_density_of_states_microvolt_per_K": {"300 K": 837, "600 K": 424, "900 K": 274}, "undoped_seebeck_coefficient_by_axis_microvolt_per_K": {"best conducting": {"300 K": -126, "600 K": -99, "900 K": -106}, "second": {"300 K": -43, "600 K": -118, "900 K": -138}, "third": {"300 K": 809, "600 K": 465, "900 K": 343}}, "undoped_conductivity_over_relaxation_time_1e18_per_ohm_m_s": {"300 K": 2.9e-05, "600 K": 0.023, "900 K": 0.28}, "undoped_conductivity_over_relaxation_time_by_axis_1e18_per_ohm_m_s": {"best conducting": {"300 K": 4.9e-05, "600 K": 0.038, "900 K": 0.44}, "second": {"300 K": 3.2e-05, "600 K": 0.027, "900 K": 0.33}, "third": {"300 K": 7.5e-06, "600 K": 0.0057, "900 K": 0.065}}, "undoped_carriers_of_each_sign_per_cm3": {"300 K": 160000000000000.0, "600 K": 1.4e+17, "900 K": 1.7e+18}, "fermi_level_above_the_conduction_band_bottom_eV": {"300 K": [-0.09, -0.03, 0.05, 0.26], "600 K": [-0.24, -0.12, 0.01, 0.25], "900 K": [-0.35, -0.23, -0.04, 0.24]}, "conductivity_mass_in_electron_masses": {"300 K": [0.32, 0.33, 0.34, 0.36], "600 K": [0.34, 0.34, 0.35, 0.36], "900 K": [0.35, 0.35, 0.35, 0.37]}, "seebeck_mass_in_electron_masses": {"300 K": [1.3, 1.3, 1.4, 1.3], "600 K": [1.4, 1.4, 1.4, 1.4], "900 K": [1.4, 1.4, 1.4, 1.3]}, "highest_power_factor_over_relaxation_time_1e10_W_per_m_K2_s": {"300 K": 20, "600 K": 55, "900 K": 94}, "doping_at_that_power_factor_per_cm3": {"300 K": 2e+20, "600 K": 4e+20, "900 K": 6e+20}, "seebeck_coefficient_at_that_power_factor_microvolt_per_K": {"300 K": -128, "600 K": -139, "900 K": -144}, "gap_of_these_bands_eV": 0.58}, "structure": {"cell": {"a": 7.962, "b": 7.979, "c": 6.721, "beta": 126.03}, "sites": [["Li", "4e", 0, 0.1262, 0.25], ["Sb", "4e", 0, 0.6441, 0.25], ["S", "8f", 0.2288, 0.1531, 0.7422]], "relaxed_in": "r²SCAN", "starting_structure": "a calculated one from the Materials Project"}, "ground_state": {"method": "r²SCAN", "program": "dft", "energy_above_hull_meV_per_atom": 15, "magnetic_order": "none"}, "notes_on_the_results": {"notes": ["The undoped crystal's own electrons and holes change the coefficient by 10 μV/K or more up to 10¹⁸ per cm³ at 600 K and up to 10¹⁹ at 900 K, and the second set's often at heavier doping and lower temperature too. Those values hang on the gap, and on giving electrons and holes the same relaxation time. r²SCAN usually makes a gap too narrow. HSE06 gives these bands a gap of 0.92 eV.", "The bands have a gap of 0.58 eV, against a gap of 0.58 eV without spin–orbit coupling.", "Within 0.3 eV of their bottom, the conduction bands have minima at a point near k = (0.94, 0, −0.4) (2 valleys) and at the zone-boundary point k = (0, 1, 0) (one valley, 0.04 eV higher). Here k is in the reciprocal axes of the conventional cell. Valleys with a barrier of under 15 meV between them count as one. Where two bands cross, the interpolation can make the crossing look like a valley.", "The sums count the calculated bands' states within 1.2 eV of the band edges, with BoltzTraP2's limit on the Fermi function's argument (fd._FD_XMAX) set to 60. For the second set, our script finds the mean squared velocity at each energy in bins of 0.005 meV, on up to eight randomly shifted k-meshes.", "BoltzTraP2 interpolated the bands from 613 k-points that symmetry leaves distinct, and misses further points near the edges by about 3 meV. As a check, the sums were repeated with those further points in the interpolation, with other random shifts. That changes the given tables of Seebeck coefficients and conductivities by 2% or less, with a coefficient's size taken as at least 86 μV/K and at most 500.", "The undoped values hang on the gap, and the coefficient above all on the assumption that electrons and holes have the same relaxation time. At 300, 600 and 900 K the two sets disagree even in its sign, so the bands alone don't settle it. At 300 K they hold only for a perfect crystal, since a real one's defects can outnumber so few carriers.", "The values without an axis are for grains of all orientations side by side. In so low a symmetry the axes are the conductivity's principal ones, which are found anew at each doping and temperature. It can conduct under 5% as well along the third as it does at best, so the coefficient there is of little use, and a few carriers of the other sign can set it.", "The remaining notes are on the crystal's structure and ground state.", "The crystal lies 15 meV per atom above another structure of this formula, one from our own calculations in space group Pnma.", "Without spin–orbit coupling, a narrow gap in r²SCAN of a compound of Sb, Te, Hg or Tl can be too wide as well as too narrow."]}, "run_times": {"this_property": ["r²SCAN+SOC single point with band energies, 4 runs (8 atoms, 5×5×5 k-mesh): from 8 s (bands at 40 k-points) to 23 s (bands at 262 k-points) on 16 vCPUs (AMD EPYC), summing to 62 s.", "BoltzTraP2, band interpolation and Boltzmann transport, 2 runs (8 atoms, 6 bands): 65 s (641 irreducible k-points) and 68 s (613 irreducible k-points) on 4 vCPUs (AMD EPYC).", "BoltzTraP2, band interpolation and search for valleys (8 atoms, 6 bands, 613 irreducible k-points): 23 s on 4 vCPUs (AMD EPYC).", "Together these used 27 vCPU-minutes."]}}